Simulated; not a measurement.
{"material": "amorphous Al₆₂.₅Cu₂₅Fe₁₂.₅", "nominal_atomic_percent": {"Al": 62.5, "Cu": 25.0, "Fe": 12.5}, "how_its_cells_were_made": "The learned potential PET-OMat-S 1.0 cooled 6 melts of about 101 atoms (starting temperature 1500 to 1700 K) at 17 to 51 K/ps, with its pressure corrected to DFT's, to 45% of their starting temperature, and then to 300 K in a few ps. VASP, in r²SCAN at one k-point, with collinear spin from a ferromagnetic start, then relaxed each glass's atoms and volume at 0 K. So fast a quench leaves more disorder than a real glass has, and the composition may really crystallise or unmix.", "cell": "Number 5 of 6. One cell's values scatter about the glass's.", "atoms_in_the_cell": {"Al": 63, "Cu": 25, "Fe": 12}, "structure": {"method": "A learned potential's quench, relaxed in r²SCAN by VASP.", "cubic_cell_side_angstrom": 11.188, "positions_angstrom": {"Al": [[10.43, 7.79, 10.21], [0.73, 10.5, 10.75], [10.51, 1.91, 2.77], [9.26, 10.64, 9.75], [0.63, 1.91, 11.13], [4.6, 10.63, 5.09], [6.19, 4.48, 7.59], [5.61, 6.85, 0.93], [0.93, 0.86, 6.79], [9.45, 4.98, 10.43], [0.52, 9.79, 8.27], [6.77, 10.96, 3.46], [3.45, 9.85, 9.63], [6.81, 3.38, 10.16], [3.93, 3.25, 3.99], [7.33, 4.48, 1.3], [1.52, 3.69, 6.2], [10.62, 4.93, 8.07], [0.68, 4.43, 0.75], [8.57, 1.51, 4.7], [4.78, 6.69, 6.76], [8.44, 8.81, 3.74], [4.78, 3.39, 0.97], [1.52, 1.71, 4.22], [5.05, 9.33, 7.29], [3.51, 1.74, 6.37], [9.36, 11.05, 7.1], [7.49, 8.73, 10.24], [8.43, 7.03, 0.77], [8.84, 4.07, 3.51], [9.88, 9.36, 1.16], [10.73, 11.14, 4.73], [3.03, 5.36, 8.62], [7.1, 6.0, 9.76], [10.16, 8.41, 5.8], [3.42, 7.41, 2.6], [4.65, 7.43, 9.58], [7.31, 1.86, 7.86], [6.32, 4.99, 4.8], [4.18, 2.97, 8.82], [10.02, 6.91, 3.33], [6.0, 2.47, 5.52], [1.35, 7.46, 4.51], [2.27, 9.97, 3.77], [1.37, 8.69, 1.33], [10.11, 2.47, 7.4], [5.8, 7.69, 4.11], [3.02, 10.79, 1.08], [10.77, 5.58, 5.56], [7.55, 8.93, 6.22], [5.41, 9.97, 0.34], [8.5, 4.04, 6.12], [9.27, 2.26, 9.85], [2.78, 6.21, 0.16], [2.6, 8.2, 7.51], [8.54, 6.38, 7.49], [6.53, 0.82, 10.28], [1.12, 3.19, 8.92], [2.34, 0.87, 9.08], [2.42, 2.29, 1.69], [7.89, 1.7, 1.86], [0.58, 4.3, 3.42], [3.56, 5.78, 4.58]], "Cu": [[0.17, 7.3, 7.8], [4.05, 1.35, 10.78], [6.82, 0.21, 6.04], [5.47, 0.97, 1.59], [9.87, 0.68, 0.56], [9.18, 8.7, 8.19], [2.05, 6.09, 6.46], [6.66, 7.79, 8.16], [3.63, 0.85, 3.29], [6.88, 8.7, 1.91], [7.71, 10.67, 0.77], [0.96, 6.45, 2.26], [8.32, 6.54, 5.11], [1.69, 8.1, 9.96], [6.27, 2.98, 3.09], [2.77, 4.74, 2.26], [9.61, 3.15, 0.89], [4.93, 0.52, 8.34], [4.88, 5.02, 10.31], [7.15, 10.4, 8.32], [5.16, 5.22, 2.68], [4.62, 9.64, 2.78], [1.16, 9.52, 5.87], [0.82, 5.73, 9.86], [9.84, 5.34, 1.67]], "Fe": [[2.65, 3.69, 10.75], [4.03, 4.19, 6.47], [9.22, 10.96, 2.87], [11.07, 0.89, 9.01], [3.02, 10.63, 7.07], [7.46, 6.3, 2.85], [3.74, 8.41, 0.44], [3.62, 8.26, 5.14], [11.04, 9.16, 3.38], [0.74, 11.15, 2.12], [10.61, 3.0, 5.05], [8.36, 4.06, 8.47]]}}, "density": {"method": "The volume that VASP's r²SCAN gave after the learned potential's quench.", "known_error": "Against 31 measured amorphous metals it was 3% high on average, and its root-mean-square error in a change was 9%.", "g_per_cm3": 4.69}}